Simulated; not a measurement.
{"formula": "Tl4WF7", "space_group": "C2/m", "property": "refractive index and optical absorption", "method": {"name": "r²SCAN+U by independent particles, moved to HSE06's gap, without excitons, local fields, phonons or spin–orbit coupling", "program": "dft", "known_error": "We have no test on magnets, and in our tests on 54 other crystals with direct gaps over 1.2 eV, it missed the refractive index measured below the gap by 3% on average."}, "notes": ["In a magnet one shift for all transitions is crude, and those within an ion's own shell, which colour many such crystals, are missing. With Tl, spin–orbit coupling could lower the edge by anything from almost nothing to about 1.2 eV, and no value from this spectrum is corrected for that. If p, d or f levels of Tl and W form a band edge, spin–orbit coupling mixes them, which can brighten a weak or forbidden transition, though not one that parity forbids, and can shrink the spread between polarisations.", "Spin–orbit coupling, which is left out, may change the gap and this spectrum.", "The onsets share the error of HSE06's gap. In our one test on a magnet of a 4d or 5d metal HSE06's gap was about 2 eV wider than the measured one, and in 44 magnetic insulators of 3d metals it missed by 0.7 eV on average.", "The remaining notes are on the crystal's structure and ground state.", "The gap in r²SCAN+U may be too narrow, but a U on Mo or W can also open a gap in a crystal that is really a metal.", "The magnetic orders were compared without spin–orbit coupling, which is strong on W, and can change which is lowest.", "r²SCAN+U can choose the wrong magnetic order, or give one to a crystal that really has none."], "caution": "Some of these results are doubtful; see the notes after them.", "values": {"refractive_index_at_long_wavelengths": 1.95, "electronic_permittivity": 3.79, "refractive_index_at_589_nm": 2.06, "refractive_index_at_589_nm_by_polarisation": {"at 5° from c": 2.0, "along b": 2.05, "nearly perpendicular to the bc plane": 2.13}, "birefringence_at_long_wavelengths": 0.096, "birefringence_at_589_nm": 0.13, "abbe_number": null, "onset_of_direct_absorption_at_1_per_μm_eV": 2.38, "onset_above_band_gap_eV": 0.58, "onset_of_direct_absorption_at_10_per_μm_eV": 3.89, "direct_absorption_at_589_nm_per_μm": 0.42, "efficiency_of_an_ideal_solar_cell_0.5_μm_thick_by_direct_absorption_percent": 12.1}, "structure": {"cell": {"a": 12.694, "b": 4.182, "c": 10.88, "beta": 120.8}, "sites": [["Tl", "4i", 0.1861, 0, 0.7955], ["Tl", "4i", 0.4041, 0, 0.5957], ["W", "2a", 0, 0, 0], ["F", "2b", 0, 0.5, 0], ["F", "4i", 0.0553, 0, 0.2142], ["F", "4i", 0.1829, 0, 0.0548], ["F", "4i", 0.2062, 0, 0.5691]], "relaxed_in": "r²SCAN+U (U = 3 eV on W)", "starting_structure": "a calculated one from the Alexandria database"}, "ground_state": {"method": "r²SCAN+U", "program": "dft", "energy_above_hull_meV_per_atom": 60, "magnetic_order": "antiferromagnetic"}, "notes_on_the_results": {"notes": ["Every transition is moved down by 0.33 eV, which makes the least direct gap 1.82 eV, as in HSE06. That is also its band gap, to within 0.02 eV.", "The transition across r²SCAN+U's least direct gap is forbidden or nearly so: its Kane energy 2|p|²/m is under 0.01 eV. The first transition at that point whose mean Kane energy is 1 eV or more lies 2.19 eV higher.", "Direct absorption that is under 1 per μm, but can still matter in a thick piece, begins at the least direct gap of 1.82 eV.", "Some polarisation reaches 1 per μm at 2.33 eV, and at 2.46 eV all of them do, a spread of 0.14 eV. The first polarisation lies nearly perpendicular to the bc plane and the last at 20° from c, 76° apart. In between, the strongest absorption falls back to 1.4 per μm, at 2.46 eV.", "Up to 9 eV, the mean ε₂, smoothed by 0.1 eV, has peaks of 6.1 at 4.5 eV and 2.9 at 7.1 eV.", "Light of 589 nm lies above the direct gap, so the index there is the real part of a complex one, which we haven't tested and which can change fast with the wavelength. The mean index rises by 0.0568 from 656 to 486 nm, for an Abbe number of 18.6, which doesn't count, since the crystal absorbs at or near those wavelengths.", "Sunlight (AM1.5G) offers 19.5 mA/cm² above the band gap of 1.81 eV, of which a film 500 nm thick on a mirror, with no reflection at its front, absorbs 8.9. With only the radiative loss of a perfect absorber with that gap, a film's efficiency would be 12.1%.", "The remaining notes are on the crystal's structure and ground state.", "The lowest calculated mixture of competing phases rests on the fitted energy of W, with which that metal's compounds are usually off by 0.1 eV for each of its atoms, and seldom by over 0.3. Alloys and other metal-rich compounds of W are left out in r²SCAN+U, and one of them might lower the mixture."]}, "run_times": {"this_property": ["HSE06 single point with band energies (24 atoms, 18 k-points, bands at 7 k-points, spin-polarised): 65 s on 16 vCPUs (AMD EPYC).", "PBEsol+U single point (24 atoms, 6 k-points, spin-polarised): 9 s on 4 vCPUs (AMD EPYC).", "HSE06 single point (24 atoms, 18 k-points, spin-polarised): 37 s on 16 vCPUs (AMD EPYC).", "r²SCAN+U single point with independent-particle optics (24 atoms, 80 k-points, 40-point k-mesh for the optics, 220 bands, k·p interpolation between the k-points, spin-polarised): 1.9 min on 16 vCPUs (AMD EPYC).", "r²SCAN+U single point with independent-particle optics (24 atoms, 80 k-points, 1 k-point for the optics, 49 empty bands, spin-polarised): 61 s on 16 vCPUs (AMD EPYC).", "Together these used 74 vCPU-minutes."]}}